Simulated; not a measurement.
{"subject": "Diffusion of one Cu adatom on two layers of pseudomorphic Co on Rh(111)", "series": ["Adatoms on two layers of pseudomorphic Co on Rh(111), in which the adatom changes", "Cu adatoms on Rh(111), with a pseudomorphic cap beneath them, in which the cap changes"], "method": {"PBEsol": "Plane-wave PAW in the DFT code, with a cutoff of 420 eV (the middle of a smooth one), 3 × 3 k-points centred on Γ, Gaussian smearing of 0.15 eV extrapolated to zero, and a dipole correction. Spin is collinear, with a free moment. Each site and saddle is converged to 0.03 eV/Å on DFT's own forces, and each saddle's DFT curvature along its path is negative or nearly zero, unless a doubt says otherwise. Forces had an SCF tolerance of 1e-6 eV an atom, which is looser than the default. Each energy had the default, and the program's search for lower electronic states. In a magnetic slab that search keeps the order of the slab's moments.", "r²SCAN+rVV10": "Converged in the same way at its own lattice constant (+0.2%), with a cutoff of 510 eV. PBEsol's points didn't give its barriers, so it had a search of its own, from those paths.", "RPBE": "Converged in the same way at its own lattice constant (+1.9%), with a cutoff of 420 eV. Its points began at PBEsol's, and it had no search of its own for other sites or paths.", "search": "The learned potential PET-OMat-S v1.0.0, corrected to this case's 55 PBEsol points, proposed the structures. From 10 unlike places it found 4 sites and traced 6 paths between sites, and 6 exchanges with one surface atom, of which DFT followed the lowest if it came within about 0.6 eV of the hops. Every energy here is DFT's, but which sites a saddle joins, and the stability of each point in other directions, rest on that corrected potential.", "left_out": "The energies have no zero-point or thermal part, and no spin–orbit coupling. The cell is neutral, and the surface has no defects but those named."}, "known_errors": ["No measurement on a strained, capped, alloyed or partly covered metal was compared. Against 87 measured barriers on flat faces, mostly of metals, r²SCAN+rVV10's median error is 26% (0.08 eV), more often too high than too low, which misses our mark of 20%. Between cases that share an adatom or a substrate and differ by over 0.1 eV, it has the right order in 169 of 186 pairs, with a mean error of 47% of the mean difference. The measurements have errors too, and those of different laboratories sometimes differ severalfold. On the 67 that all three have, the median errors are 25% in r²SCAN+rVV10, 26% in PBEsol and 19% in RPBE.", "Against 26 measured adsorption energies of metal atoms, nearly all on metals, r²SCAN+rVV10's median error is 26% (0.53 eV; always guessing the measured median gives 15%), and it binds too strongly in 21. That misses our mark of 10%.", "A harder search from other starts, begun on another potential, was made for 24 random cases of this sort. It changed none of 31 barriers by over 0.03 eV, and 2 more had a value in only one of the searches. Rearranged structures are only met by chance, and it met one over 0.1 eV below the usual search's lowest in 1 of those cases. In one its lowest site was 1.6 eV (20%) higher.", "In 15 random cases on flat metals, two more layers with a finer k-mesh and more vacuum changed barriers by a mean of 0.01 eV (2% of their mean size) and at most 0.03 eV, and adsorption energies by a mean of 0.04 eV (1% or less of their mean size) and at most 0.14 eV. In 1 case the larger cell gave no barrier. In one more the two cells' lowest sites were unlike structures, 2.8 eV apart.", "In 11 random cases on flat metals, a wider cell changed barriers by a mean of 0.01 eV (3% of their mean size) and at most 0.07 eV, and adsorption energies by a mean of 0.04 eV (1% of their mean size) and at most 0.11 eV. In one more the two cells' lowest sites were unlike structures, 1.1 eV apart."], "meanings": "An adsorption energy is from the clean slab and the free atom, and is negative where the atom binds. A barrier for hopping is the highest saddle on the lowest route that was found from the adatom's lowest site to a copy of it, less that site's energy. A structure counts as rearranged, and not as a site, if an atom of the slab has left its place, or if the adatom lies over 2 Å below where it would touch the slab from above (by covalent radii). In an exchange the adatom takes a surface atom's place, and that atom becomes the adatom. Its barrier also counts from the lowest site.", "doubts": ["Some of these results are doubtful; see the notes after them."], "energies_eV": {"barrier for hopping, in the easiest direction": {"PBEsol": 0.08, "r²SCAN+rVV10": 0.119, "RPBE": 0.072}, "barrier for exchange with a surface atom": {"PBEsol": 0.546, "r²SCAN+rVV10": 0.415, "RPBE": 0.725}, "adsorption energy": {"PBEsol": -3.373, "r²SCAN+rVV10": -3.431, "RPBE": -2.523}}, "agreement_between_methods": ["The barrier for hopping spans 0.047 eV among these 3 methods, or 52% of their mean size.", "The adsorption energy spans 0.908 eV among these 3 methods, or 29% of their mean size.", "Of the easiest hop and exchange, the easiest hop is lower in PBEsol, r²SCAN+rVV10 and RPBE.", "They agree on the sign of each energy that more than one of them gives."], "rates_per_second": {"about": "At 25, 100, 250 and 400 °C, for crossing one copy of that saddle from the site that its barrier counts from, by transition-state theory with no tunnelling or recrossing. Every method takes PBEsol's prefactors, which treat the adatom alone, on a held slab, as a quantum harmonic oscillator. The prefactors haven't been checked against measurements, and an error of 0.1 eV in a barrier changes a rate 49-fold at 25 °C and 5.6-fold at 400 °C.", "hopping, in the easiest direction": {"prefactor": "2.4e12, 2.3e12, 2.3e12, 2.3e12 (from vibrations of 3.1, 3.1 and 5.2 THz at the site, and 4.0 and 5.3 THz across the saddle)", "note": "The barrier is under 3 kT from 25 °C in RPBE, and from 100 °C in PBEsol, and from 250 °C in r²SCAN+rVV10. The motion is then no longer by separate hops, and the rate is only a scale.", "PBEsol": "1.0e11, 2.0e11, 4.0e11, 5.9e11", "r²SCAN+rVV10": "2.3e10, 5.8e10, 1.7e11, 3.0e11", "RPBE": "1.4e11, 2.5e11, 4.8e11, 6.8e11", "fastest_over_slowest": "6.2, 4.3, 2.8, 2.2"}, "exchange with a surface atom": {"prefactor": "2.4e12, 2.3e12, 2.3e12, 2.3e12 (assumed to be that for hopping in the easiest direction, so these rates may be tenfold off or more)", "PBEsol": "1.4e3, 9.9e4, 1.3e7, 1.9e8", "r²SCAN+rVV10": "2.3e5, 5.8e6, 2.4e8, 1.8e9", "RPBE": "1.3e0, 3.8e2, 2.4e5, 8.8e6", "fastest_over_slowest": "1.7e5, 1.5e4, 9.7e2, 2.1e2"}}, "routes_in_PBEsol": {"barrier for hopping, in the easiest direction": "Routes of this height span the whole plane. On the corrected potential one of them has 2 moves, of 1.5 and 1.5 Å, and advances by (1.3, -2.3) Å.", "barrier for exchange with a surface atom": "On the corrected potential the Co atom that is pushed out ends 2.9 Å from where the adatom was."}, "sites_and_saddles_in_PBEsol": {"lowest site": {"place": "an hcp hollow (above an atom of the second layer)", "nearest_neighbours_A": "3 Co at 2.35", "height_over_the_clean_slab's_outermost_atom_A": 1.66, "most_displaced_atom_of_the_slab": "Co, by 0.12 Å", "adatom's_Bader_charge_e": -0.08, "adatom's_Hirshfeld_moment_muB_along_the_top_layer's": 0.11, "change_in_the_work_function_eV": -0.1, "atoms_around_the_adatom_A": "Cu 0.00 0.00 0.00; Co 1.44 0.82 -1.66; Co -1.44 0.82 -1.66; Co 0.00 -1.67 -1.66; Co 0.00 -0.01 -3.43; Co 0.00 3.06 -1.63; Co 2.66 -1.54 -1.64; Co -2.67 -1.55 -1.64"}, "saddle of the hop": {"energy_over_the_lowest_site_eV": 0.08, "place": "a bridge", "nearest_neighbours_A": "1 Co at 2.29, 1 Co at 2.30, 1 Co at 2.69", "height_over_the_clean_slab's_outermost_atom_A": 1.67, "most_displaced_atom_of_the_slab": "Co, by 0.19 Å", "adatom's_Bader_charge_e": -0.08, "adatom's_Hirshfeld_moment_muB_along_the_top_layer's": 0.06, "change_in_the_work_function_eV": -0.11, "adatom's_rough_share_of_the_motion_along_the_path": 0.94, "atoms_around_the_adatom_A": "Cu 0.00 0.00 0.00; Co -1.52 -0.08 -1.71; Co 1.53 -0.08 -1.71; Co 0.00 2.16 -1.61; Co 0.00 -2.29 -1.62; Co 0.00 -0.83 -3.46; Co -2.67 2.22 -1.67; Co 2.67 2.22 -1.67; Co -2.68 -2.41 -1.66; Co 2.68 -2.41 -1.66; Co -1.32 1.49 -3.48; Co 1.32 1.49 -3.48"}, "saddle of the exchange": {"energy_over_the_lowest_site_eV": 0.546, "nearest_neighbours_A": "1 Co at 2.21, 2 Co at 2.24, 2 Co at 2.52", "height_over_the_clean_slab's_outermost_atom_A": 0.34, "most_displaced_atom_of_the_slab": "Co, by 0.99 Å, with its neighbours 1 Co at 2.20, 1 Cu at 2.21, 2 Co at 2.23 Å", "adatom's_Hirshfeld_moment_muB_along_the_top_layer's": 0.12, "change_in_the_work_function_eV": 0.21, "adatom's_rough_share_of_the_motion_along_the_path": 0.3, "atoms_around_the_adatom_A": "Cu 0.00 0.00 0.00; Co 1.91 -1.11 -0.08; Co -0.22 2.20 -0.30; Co -2.02 -0.91 -0.30; Co -0.24 -1.41 -2.07; Co 1.10 0.91 -2.07; Co -1.51 0.87 -2.02; Co -0.27 -2.93 -0.29; Co 2.40 1.70 -0.29; Co -2.92 1.69 -0.31; Co 2.47 -1.42 -2.18; Co -3.01 -1.46 -2.21; Co -0.24 3.34 -2.22; Co 4.03 -0.45 -0.36; Co 2.40 -3.26 -0.36; Rh -0.25 0.14 -4.18"}, "end of the exchange": {"nearest_neighbours_A": "1 Co at 2.30, 2 Co at 2.42, 2 Co at 2.46, 1 Co at 2.62, 2 Co at 2.72", "height_over_the_clean_slab's_outermost_atom_A": 0.08, "most_displaced_atom_of_the_slab": "Co, by 1.99 Å, with its neighbours 2 Co at 2.16, 1 Cu at 2.30, 1 Co at 2.42 Å", "place": "in the place of the atom that it pushed out", "adatom's_Bader_charge_e": -0.2, "adatom's_Hirshfeld_moment_muB_along_the_top_layer's": 0.1, "change_in_the_work_function_eV": 0.06, "atoms_around_the_adatom_A": "Cu 0.00 0.00 0.00; Co 1.90 -1.10 0.70; Co 0.31 1.48 -1.89; Co -1.13 -1.02 -1.89; Co -1.07 2.21 -0.07; Co -2.45 -0.18 -0.07; Co 1.71 -0.99 -1.71; Co 1.64 2.17 -0.05; Co -1.06 -2.51 -0.05; Co -2.37 1.37 -1.87; Co 3.48 0.10 -0.14; Co 1.65 -3.07 -0.15; Co 2.92 1.48 -1.91; Co 0.17 -3.28 -1.91; Rh -1.02 0.59 -3.94"}, "other site 1": {"energy_over_the_lowest_site_eV": 0.0, "place": "an hcp hollow (above an atom of the second layer)", "nearest_neighbours_A": "3 Co at 2.35", "height_over_the_clean_slab's_outermost_atom_A": 1.67, "most_displaced_atom_of_the_slab": "Co, by 0.12 Å", "adatom's_Bader_charge_e": -0.08, "adatom's_Hirshfeld_moment_muB_along_the_top_layer's": 0.11, "change_in_the_work_function_eV": -0.1, "atoms_around_the_adatom_A": "Cu 0.00 0.00 0.00; Co -1.44 0.82 -1.67; Co 1.44 0.82 -1.67; Co 0.00 -1.67 -1.66; Co 0.00 -0.01 -3.43; Co 0.00 3.06 -1.64; Co -2.66 -1.54 -1.64; Co 2.66 -1.54 -1.64"}, "other site 2": {"energy_over_the_lowest_site_eV": 0.029, "place": "an fcc hollow (above no atom of the second layer)", "nearest_neighbours_A": "3 Co at 2.35", "height_over_the_clean_slab's_outermost_atom_A": 1.64, "most_displaced_atom_of_the_slab": "Co, by 0.14 Å", "adatom's_Bader_charge_e": -0.1, "adatom's_Hirshfeld_moment_muB_along_the_top_layer's": 0.04, "change_in_the_work_function_eV": -0.09, "atoms_around_the_adatom_A": "Cu 0.00 0.00 0.00; Co 0.00 1.68 -1.64; Co 1.46 -0.85 -1.64; Co -1.46 -0.84 -1.64; Co 2.64 1.52 -1.63; Co -2.64 1.52 -1.63; Co 0.00 -3.05 -1.63; Co 1.32 0.76 -3.43; Co -1.32 0.76 -3.43; Co 0.00 -1.52 -3.43"}, "other site 3": {"energy_over_the_lowest_site_eV": 0.029, "place": "an fcc hollow (above no atom of the second layer)", "nearest_neighbours_A": "3 Co at 2.35", "height_over_the_clean_slab's_outermost_atom_A": 1.64, "most_displaced_atom_of_the_slab": "Co, by 0.14 Å", "adatom's_Bader_charge_e": -0.1, "adatom's_Hirshfeld_moment_muB_along_the_top_layer's": 0.04, "change_in_the_work_function_eV": -0.09, "atoms_around_the_adatom_A": "Cu 0.00 0.00 0.00; Co -0.01 1.69 -1.64; Co -1.46 -0.84 -1.64; Co 1.46 -0.85 -1.64; Co 2.64 1.52 -1.63; Co -2.64 1.52 -1.63; Co 0.00 -3.05 -1.63; Co 1.32 0.76 -3.43; Co -1.32 0.76 -3.43; Co 0.00 -1.52 -3.43"}}, "in_the_other_searches": {"r²SCAN+rVV10": {"lowest site": {"nearest_neighbours_A": "1 Co at 2.26, 2 Co at 2.33", "size_of_the_adatom's_moment_muB": 0.05}, "saddle of the easiest hop": {"place": "0.3 Å from a bridge", "nearest_neighbours_A": "2 Co at 2.31, 1 Co at 2.53", "size_of_the_adatom's_moment_muB": 0.03}}}, "clean_surface": {"work_function_eV": {"PBEsol": 4.7, "r²SCAN+rVV10": 4.44, "RPBE": 4.33}, "top_layer's_d_band_centre_from_the_Fermi_level_eV": {"PBEsol": {"Co": -1.29}}, "largest_Hirshfeld_moment_of_an_atom_muB": {"PBEsol": 1.82, "r²SCAN+rVV10": 1.99, "RPBE": 1.86}}, "free_atom": {"moment_muB": {"PBEsol": 1.0, "r²SCAN+rVV10": 1.0, "RPBE": 1.0}}, "notes_on_the_results": {"doubts": ["The search in r²SCAN+rVV10 ended with a site or path that DFT hadn't converged and that might change a barrier.", "r²SCAN+rVV10 converged on a lower minimum than the one given, which the search's last paths don't include, so it may have missed a lower site.", "The search met a structure in which the atom has gone beneath the surface, or displaced or reacted with its atoms, and which is 0.81 eV lower in r²SCAN+rVV10. So any barriers are those of a metastable adatom, and the barrier to that structure, which wasn't calculated, may be lower.", "The separate search in r²SCAN+rVV10 gave a lower barrier for exchange with a surface atom. Its saddle isn't quite PBEsol's, so the difference may be a missed path's, and not the functional's."]}, "run_times": ["r²SCAN+rVV10 relaxation of a bulk metal in the DFT code (1 atoms): 9 s on 8 vCPUs (AMD EPYC).", "r²SCAN+rVV10 relaxation of a clean slab (80 atoms): 4,123 s on 16 vCPUs (Intel Xeon).", "PBEsol relaxation of a bulk metal in the DFT code (1 atoms): 8 s on 8 vCPUs (AMD EPYC).", "PBEsol relaxation of a clean slab, 2 runs (80 atoms): 72 to 281 s each on 16 vCPUs (AMD EPYC).", "search for sites and paths on the learned potential PET-OMat-S v1.0.0 (81 atoms): 259 s on 8 vCPUs (AMD EPYC).", "PBEsol single points that steer the search in the DFT code, 9 runs (81 atoms): 100 to 658 s each on 16 vCPUs (AMD EPYC, Intel Xeon, Intel Xeon 6975P-C).", "search for sites and paths on the learned potential PET-OMat-S v1.0.0, corrected to the DFT points so far, 18 runs (81 atoms): 344 to 1,868 s each on 8 vCPUs (AMD EPYC, Intel Xeon).", "PBEsol points that settle a minimum, and its search for lower states, in the DFT code, 6 runs (81 atoms): 248 to 645 s each on 16 vCPUs (AMD EPYC 9755, Intel Xeon, Intel Xeon 6975P-C).", "PBEsol points that settle a saddle, and its search for lower states, in the DFT code, 9 runs (81 atoms): 313 to 1,157 s each on 16 vCPUs (AMD EPYC, Intel Xeon, Intel Xeon 6975P-C, Intel Xeon Platinum 8488C).", "PBEsol single point of a clean slab, with the search for lower states, in the DFT code (80 atoms): 260 s on 16 vCPUs (AMD EPYC).", "PBEsol states of a free atom in the DFT code (1 atoms): 11 s on 8 vCPUs (AMD EPYC).", "PBEsol single points for the adatom's vibrations in the DFT code, 3 runs (81 atoms): 639 to 704 s each on 16 vCPUs (AMD EPYC 9755, Intel Xeon).", "r²SCAN+rVV10 single point of a clean slab, with the search for lower states, in the DFT code (80 atoms): 546 s on 16 vCPUs (AMD EPYC).", "r²SCAN+rVV10 states of a free atom in the DFT code (1 atoms): 30 s on 8 vCPUs (AMD EPYC).", "r²SCAN+rVV10 points that settle a saddle, and its search for lower states, in the DFT code, 23 runs (81 atoms): 921 to 5,801 s each on 16 vCPUs (AMD EPYC, AMD EPYC 9755, Intel Xeon).", "r²SCAN+rVV10 points that settle a minimum, and its search for lower states, in the DFT code, 11 runs (81 atoms): 891 to 5,766 s each on 16 vCPUs (AMD EPYC, AMD EPYC 9755, Intel Xeon, Intel Xeon 6975P-C).", "r²SCAN+rVV10 single points that steer the search in the DFT code, 19 runs (81 atoms): 191 to 906 s each on 16 vCPUs (AMD EPYC, AMD EPYC 9755, Intel Xeon, Intel Xeon 6975P-C).", "search for sites and paths on the learned potential PET-OMat-S v1.0.0, corrected to the DFT points so far, 36 runs (81 atoms): 364 to 2,397 s each on 16 vCPUs (AMD EPYC, Intel Xeon).", "r²SCAN+rVV10 points that settle a saddle, and its search for lower states, in the DFT code, 48 runs (81 atoms): 74 to 366 s each on one H100.", "r²SCAN+rVV10 single points that steer the search in the DFT code, 31 runs (81 atoms): 14 to 36 s each on one H100.", "r²SCAN+rVV10 points that settle a minimum, and its search for lower states, in the DFT code, 21 runs (81 atoms): 59 to 270 s each on one H100.", "RPBE relaxation of a bulk metal in the DFT code (1 atoms): 8 s on 8 vCPUs (AMD EPYC).", "RPBE relaxation of a clean slab, 2 runs (80 atoms): 80 to 315 s each on 16 vCPUs (AMD EPYC).", "RPBE single point of a clean slab, with the search for lower states, in the DFT code (80 atoms): 372 s on 16 vCPUs (Intel Xeon).", "RPBE states of a free atom in the DFT code (1 atoms): 11 s on 8 vCPUs (AMD EPYC).", "RPBE points that settle a saddle, and its search for lower states, in the DFT code, 5 runs (81 atoms): 315 to 1,405 s each on 16 vCPUs (AMD EPYC, Intel Xeon).", "RPBE points that settle a minimum, and its search for lower states, in the DFT code, 3 runs (81 atoms): 319 to 665 s each on 16 vCPUs (AMD EPYC, Intel Xeon).", "PBEsol single points that steer the search in the DFT code (81 atoms): 12 s on one H100.", "PBEsol points that settle a saddle, and its search for lower states, in the DFT code (81 atoms): 38 s on one H100.", "PBEsol single points for the adatom's vibrations in the DFT code (81 atoms): 29 s on one H100.", "PBEsol points that settle a minimum, and its search for lower states, in the DFT code (81 atoms): 48 s on one H100.", "RPBE points that settle a minimum, and its search for lower states, in the DFT code (81 atoms): 65 s on one H100."]}